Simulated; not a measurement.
{"formula": "Na2Mn(SO4)2", "space_group": "C2/c", "property": "surface energy and band edges", "of": {"face": "(1 1 -1)", "termination": "half a plane of O, with MnO3 at 0.97 Å beneath it as cut"}, "method": {"name": "r²SCAN+U (U = 1.7 eV on Mn) on a slab, with HSE06 for the band edges that are marked so", "program": "dft", "known_error": "Magnets with a gap are untested, and on ten faces of other crystals ionisation energies were on average 0.8 eV too low in r²SCAN and 0.4 eV off in HSE06, and up to 1.7 and 1.1 too low. No slab in those tests had a U."}, "notes": ["The slab was started in the crystal's magnetic order, and no other was tried at the face.", "The band edges are the crystal's own, and leave out the face's states in the gap.", "The moments are sizes, for each element's outermost atoms, however deep those lie. Each is within a sphere whose radius is about 0.4 of its atom's shortest bond, so a change in that bond at the face changes the value by that alone.", "The cut leaves half of one plane on each side, and a face that ends in a whole plane can have very different values.", "The cut breaks 10.7 Na–O (2.38 to 3.02 Å) and 7.1 Mn–O (2.15 to 2.25 Å) bonds per nm², for the two new faces together.", "With a U, the d or f electrons at a face may have several states, and no other was sought.", "The slab is bare and stoichiometric. A learned potential (PET-OMat) chose its cut and starting positions, from which r²SCAN+U relaxed it, with its middle held. A reconstruction may have been missed.", "The remaining notes are on the crystal's structure and ground state.", "In our tests on oxides of divalent Mn or Ni, the gap in r²SCAN with a U was mostly too narrow, by up to 1.8 eV.", "r²SCAN+U can choose the wrong magnetic order, or give one to a crystal that really has none."], "structure": {"cell": {"a": 10.067, "b": 8.132, "c": 8.676, "beta": 116.68}, "sites": [["Na", "8f", 0.137, 0.0532, 0.4404], ["Mn", "4e", 0, 0.5789, 0.25], ["S", "8f", 0.1901, 0.2865, 0.1872], ["O", "8f", 0.1111, 0.1277, 0.141], ["O", "8f", 0.1464, 0.3949, 0.0357], ["O", "8f", 0.1464, 0.2389, 0.7308], ["O", "8f", 0.1543, 0.369, 0.3173]], "relaxed_in": "r²SCAN+U (U = 1.7 eV on Mn)", "starting_structure": "a measured one from the Crystallography Open Database", "slab": {"atoms": 156, "thickness_A": 17.0, "surface_cell": {"a": 9.91, "b": 11.89, "gamma": 107.8}}}, "values": {"surface_energy_J_per_m2": 0.48, "ionisation_energy_eV": 7.08, "electron_affinity_eV": 2.07, "ionisation_energy_hse06_eV": 7.83, "electron_affinity_hse06_eV": 1.75, "gap_at_face_eV": 4.33, "filled_surface_states_above_valence_top_eV": 0.34, "empty_surface_states_below_conduction_bottom_eV": 0.34, "tensile_surface_stress_averaged_over_directions_N_per_m": 0.8, "outer_atoms_move_out_from_slab_middle_A": {"O": -0.12}, "moment_within_spheres_of_topmost_atoms_μB": {"Mn": 4.13}, "their_moment_within_spheres_in_the_crystal_μB": {"Mn": 4.28}}, "ground_state": {"method": "r²SCAN+U", "program": "dft", "energy_above_hull_meV_per_atom": 1, "magnetic_order": "antiferromagnetic"}, "notes_on_the_results": {"notes": ["Another cut of this face gives 0.42 J/m²."]}, "run_times": {"this_property": ["The learned potential PET-OMat, first guess at the structure, which DFT may not use (52 atoms): 10 s on 4 vCPUs (AMD EPYC).", "The learned potential PET-OMat, screening and relaxations of candidate slabs, 6 runs: from 9 s (at most 96 atoms) to 21 min (at most 200 atoms, 10 faces) on 16 vCPUs (AMD EPYC), summing to 30 min.", "r²SCAN+U relaxation in a fixed cell, 7 runs (4 k-points, spin-polarised, cell with vacuum): from 96 s (104 atoms, 11 steps) to 13 min (260 atoms, 10 steps) on 16 vCPUs (AMD EPYC), summing to 35 min.", "r²SCAN+U single point, 13 runs (spin-polarised): from 16 s (52 atoms, 24 k-points) to 5.1 min (260 atoms, 4 k-points, cell with vacuum) on 16 vCPUs (AMD EPYC), summing to 20 min.", "r²SCAN+U single point with band energies, 5 runs (spin-polarised): from 15 s (52 atoms, 12 k-points, bands at 1 k-point) to 13 min (260 atoms, 4 k-points, bands at 14 k-points, cell with vacuum) on 16 vCPUs (AMD EPYC), summing to 25 min.", "HSE06 single point, 4 runs (spin-polarised): from 32 s (52 atoms, 12 k-points) to 11 min (104 atoms, 4 k-points, cell with vacuum) on 16 vCPUs (AMD EPYC), summing to 26 min.", "Together these used 36 vCPU-hours.", "These runs were for 4 cuts of its faces together."]}}